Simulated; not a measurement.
{"formula": "AgIn5Te8", "space_group": "P-42m", "property": "orbital make-up of the electronic states", "method": {"name": "r²SCAN+rVV10, with Löwdin's projections of the states", "program": "our DFT code", "known_error": "In our tests on 61 crystals, our DFT code and VASP agreed within 0.05 eV on a centre and 1 point on a share nine times in ten, but another choice of orbitals often changes a share by 10 to 60% of itself, and typically moves a centre by 0.1 eV, or by 0.3 for an early metal's d and 0.7 for a metal's p."}, "notes": ["Our DFT code projects the states on free atoms' orbitals, made orthogonal by Löwdin's method, and our own script averages over energy, so counts and shares are approximate.", "A shell's centre is the mean energy of the middle 80% of its filled states, over all its element's atoms, and its marks are the means around their 10% and 90% points. Its count includes its share of the bonds, so a formally empty shell has one too.", "Energies are from the valence-band top, and states are counted down to −12 eV, or −17 for In 5s, In 5p, Te 5s and Te 5p. A shell may have gaps between its marks, so its centre is a mean and needn't be a level. Weight in a distant band can pull a mark far out, and the centre too.", "The shares of the highest filled and the lowest empty state are means over any states that are degenerate with them. Those within 0.3 eV can differ, since a flatter band nearby can outweigh that state.", "The rest of the states lies in shells that aren't named, such as most elements' outer s, or in no orbital, as between the atoms. Most metals' empty p shells aren't projected on, so their neighbours' counts and shares take in part of that weight.", "These states are calculated without spin–orbit coupling, which would split In 5p and Te 5p.", "The remaining notes are on the crystal's structure and ground state.", "r²SCAN+rVV10 puts Cu's and Ag's filled d levels too high, so such a compound's gap is typically 0.6 to 1.1 eV too narrow, and can close.", "With spin–orbit coupling a gap in r²SCAN+rVV10 is usually too narrow, so it needn't be nearer the real one than the gap without."], "values": {"filled_shells": {"Ag 4d": {"electrons_per_atom": 9.9, "centre_eV": -3.54, "lower_mark_eV": -4.1, "upper_mark_eV": -1.8}, "In 5s": {"electrons_per_atom": 1.1, "centre_eV": -6.16, "lower_mark_eV": -11.4, "upper_mark_eV": -3.8}, "In 5p": {"electrons_per_atom": 1.7, "centre_eV": null, "lower_mark_eV": null, "upper_mark_eV": -1.5}, "Te 5s": {"electrons_per_atom": 1.7, "centre_eV": -11.03, "lower_mark_eV": -11.9, "upper_mark_eV": -7.1}, "Te 5p": {"electrons_per_atom": 4.3, "centre_eV": -2.48, "lower_mark_eV": -5.2, "upper_mark_eV": -0.7}}, "shares_within_0.3_eV_of_the_valence_band_top_percent": {"Te 5p": 84, "Ag 4d": 8, "In 5p": 3, "In 5s": 1, "Te 5s": 1, "the rest": 3}, "shares_within_0.3_eV_of_the_conduction_band_bottom_percent": {"Te 5p": 40, "In 5s": 39, "Te 5s": 10, "In 5p": 7, "Ag 4d": 1, "the rest": 4}, "shares_of_the_highest_filled_state_percent": {"Te 5p": 87, "Ag 4d": 7, "In 5p": 3, "the rest": 2}, "shares_of_the_lowest_empty_state_percent": {"In 5s": 44, "Te 5p": 36, "Te 5s": 14, "Ag 4d": 1, "the rest": 4}}, "structure": {"cell": {"a": 6.23, "c": 12.595}, "sites": [["Ag", "1a", 0, 0, 0], ["In", "1b", 0.5, 0.5, 0.5], ["In", "4m", 0, 0.5, 0.244], ["Te", "4n", 0.2232, 0.2232, 0.3877], ["Te", "4n", 0.2727, 0.2727, 0.8883]], "relaxed_in": "r²SCAN+rVV10", "starting_structure": "a calculated one from the Materials Project"}, "ground_state": {"method": "r²SCAN+rVV10", "program": "our DFT code", "energy_above_hull_meV_per_atom": 0, "magnetic_order": "none"}, "notes_on_the_results": {"notes": ["Part of In 5p lies far down, among the s bands, which pull its lower mark down to −11.2 eV, and can pull its centre too, which comes out at −4.51 eV, so neither is given as a value."]}, "run_times": {"this_property": ["Our DFT code, r²SCAN+rVV10 single point with density of states (14 atoms, 75 k-points, 405-point k-mesh for the density of states): 40 s on 16 vCPUs (AMD EPYC)."]}}